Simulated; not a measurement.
{"formula": "SrInTaO5", "space_group": "C2/c", "property": "surface energy and band edges", "of": {"face": "(1 1 0)", "termination": "O, with SrIn at 0.13 Å, O at 0.27 Å and O at 0.52 Å beneath it as cut"}, "method": {"name": "r²SCAN on a slab, with HSE06 for the band edges that are marked so", "program": "dft", "known_error": "In our tests on ten faces, ionisation energies were on average 0.4 eV off in HSE06 and 0.8 in r²SCAN, and up to 1.1 and 1.7 too low (MgO), and seven faces' affinities 0.3 and 0.4 eV off on average, and up to 0.9 and 1.2; the surface energy is untested."}, "notes": ["The band edges are the crystal's own, and leave out the face's states in the gap.", "The cut breaks 9.0 Sr–O (2.63 to 2.64 Å) and 4.5 In–O (2.03 Å) bonds per nm², for the two new faces together.", "The slab is bare and stoichiometric. A learned potential (PET-OMat) chose its cut and starting positions, from which r²SCAN relaxed it, with its middle held. A reconstruction may have been missed.", "The values leave out spin–orbit coupling.", "The remaining notes are on the crystal's structure and ground state.", "In a wide-gap oxide of Ti, V, Nb, Ta, Mo or W, the gap in r²SCAN is typically 0 to 15% below the measured edge of absorption, by our tests."], "caution": "Some of these results are doubtful; see the notes after them.", "values": {"surface_energy_J_per_m2": 0.95, "ionisation_energy_eV": 6.04, "electron_affinity_eV": 2.74, "ionisation_energy_hse06_eV": 6.75, "electron_affinity_hse06_eV": 2.38, "gap_at_face_eV": 3.09, "filled_surface_states_above_valence_top_eV": 0.21, "tensile_surface_stress_averaged_over_directions_N_per_m": 0.2, "outer_atoms_move_out_from_slab_middle_A": {"O": -0.06}}, "structure": {"cell": {"a": 7.091, "b": 9.601, "c": 7.678, "beta": 113.99}, "sites": [["Sr", "4e", 0, 0.3234, 0.25], ["In", "4e", 0, 0.6885, 0.25], ["Ta", "4a", 0, 0, 0], ["O", "4e", 0, 0.0516, 0.25], ["O", "8f", 0.0956, 0.196, 0.5801], ["O", "8f", 0.2068, 0.4515, 0.9198]], "relaxed_in": "r²SCAN", "starting_structure": "a guess, made by putting other elements into a known structure and scaling its cell", "slab": {"atoms": 48, "thickness_A": 16.1, "surface_cell": {"a": 5.97, "b": 7.68, "gamma": 104.0}}}, "ground_state": {"method": "r²SCAN", "program": "dft", "energy_above_hull_meV_per_atom": 105, "magnetic_order": "none"}, "notes_on_the_results": {"notes": ["Relaxing forms new In–O bonds of 2.19 Å in place of severed ones.", "The surface energy isn't converged with thickness: a thinner slab gives 1.1 J/m².", "The gap at the face isn't converged with thickness: a thinner slab's is at most 2.77 eV."]}, "run_times": {"this_property": ["The learned potential PET-OMat, first guess at the structure, which DFT may not use (16 atoms): 19 s on 4 vCPUs (AMD EPYC).", "The learned potential PET-OMat, screening and relaxations of candidate slabs, 3 runs (at most 128 atoms): from 1.7 min (1 face) to 14 min (14 faces) on 16 vCPUs, summing to 19 min.", "r²SCAN relaxation in a fixed cell, 6 runs (cell with vacuum): from 27 s (32 atoms, 9 k-points, 7 steps) to 2.9 min (96 atoms, 6 k-points, 10 steps) on 16 vCPUs (Intel Xeon), summing to 9.4 min.", "r²SCAN single point, 11 runs: from 11 s (32 atoms, 36 k-points) to 9.5 min (96 atoms, 48 k-points, cell with vacuum) on 16 vCPUs (Intel Xeon), summing to 20 min.", "r²SCAN single point, 3 runs: from 24 s (16 atoms, 60 k-points) to 44 s (16 atoms, 78 k-points) on 4 vCPUs (Intel Xeon), summing to 1.8 min.", "r²SCAN single point with band energies, 3 runs (cell with vacuum): from 54 s (48 atoms, 12 k-points, bands at 29 k-points) to 4.5 min (96 atoms, 9 k-points, bands at 14 k-points) on 16 vCPUs (Intel Xeon), summing to 8.4 min.", "r²SCAN single point with band energies, 2 runs (16 atoms, bands at 1 k-point): 11 s (24 k-points) and 12 s (30 k-points) on 4 vCPUs (Intel Xeon).", "HSE06 single point with band energies (16 atoms, 24 k-points, bands at 1 k-point): 22 s on 16 vCPUs (Intel Xeon).", "HSE06 single point, 2 runs (cell with vacuum): 66 s (32 atoms, 6 k-points) and 3.4 min (96 atoms, 2 k-points) on 16 vCPUs (Intel Xeon).", "Together these used 17 vCPU-hours.", "These runs were for 4 cuts of its faces together."]}}